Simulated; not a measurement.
{"formula": "SrInSn4", "space_group": "Immm", "property": "relaxed structure and formation energy", "method": {"name": "r²SCAN", "program": "dft", "known_error": "On alloys and other crystals with few anions or none in our tests, it missed measured formation enthalpies by 0.05 eV per atom and volumes by 1.5% on average. Its competing phases and elements may have used any of our builds. Put on one zero, their energies agreed within 0.13 meV per atom in nine of ten, but about one magnetic run in fifty ended in another state."}, "notes": ["A learned potential took the relaxation's first steps, and DFT finished it. No distortion of lower symmetry was looked for, except any that an order of spins or orbitals brings, so the crystal may be unstable against one.", "The values with spin–orbit coupling rest on a further run, with no atom moved. All the others leave it out.", "The hull is built from a list of measured and predicted phases of these elements, in the same method. Most of those were relaxed by a learned potential and then loosely by DFT, which in a few left the potential's cell as it was.", "The states at the Fermi level are averaged over about 0.1 eV.", "The formation energy is relative to fcc Sr (ferromagnetic in r²SCAN, unlike the real metal; the moments lower that metal by about 8 meV per Sr atom), tetragonal In and grey Sn.", "Our list of phases has no other structure of this formula, so none was compared.", "r²SCAN puts grey tin, the reference for Sn, about 0.1 eV per atom too far below white tin, the metal (against the real difference in Mehl et al., arXiv:2010.07168). So a metal's formation energy can be about 0.1 eV too high for each Sn atom, as our fit to measured intermetallics also finds, with a wide scatter. That changes its energy above the hull only where elemental Sn is a competing phase."], "values": {"formation_energy_eV_per_atom": -0.271, "energy_above_hull_meV_per_atom": 46, "cohesive_energy_eV_per_atom": 3.14, "band_gap_eV": 0.0, "states_at_fermi_level_per_eV_per_atom": 0.38, "unenhanced_sommerfeld_coefficient_mJ_per_K2_per_mol_of_atoms": 0.89, "density_g_per_cm3": 6.36, "volume_Å3_per_atom": 29.49, "magnetic_order": "none", "formation_energy_with_spin_orbit_eV_per_atom": -0.271, "band_gap_with_spin_orbit_eV": 0.0, "states_at_fermi_level_with_spin_orbit_per_eV_per_atom": 0.38, "dimensions_of_bonding": 3, "is_polar": false, "nearest_neighbours_Å": {"Sn–Sn": 2.96, "In–Sn": 3.26, "Sr–In": 3.59}, "neighbours": {"Sr": "2 In at 3.59 Å and 12 Sn (8 at 3.59 and 4 at 3.91 Å)", "In": "8 Sn at 3.26 Å and 2 Sr at 3.59 Å", "Sn": "4 Sn (1 at 2.96, 2 at 2.98 and 1 at 3.60 Å), 2 In at 3.26 Å and 3 Sr (2 at 3.59 and 1 at 3.91 Å)"}, "lowest_mixture_of_other_formulas": [{"formula": "SrInSn", "space_group": "P6_3/mmc", "share_of_atoms": 0.5, "formation_energy_eV_per_atom": -0.633, "structure_is_by_analogy": true}, {"formula": "Sn", "share_of_atoms": 0.5}], "energy_above_that_mixture_meV_per_atom": 46}, "structure": {"cell": {"a": 4.552, "b": 7.172, "c": 10.842}, "sites": [["Sr", "2a", 0, 0, 0], ["In", "2d", 0.5, 0, 0.5], ["Sn", "8l", 0, 0.2063, 0.3338]], "relaxed_in": "r²SCAN", "before_relaxation": {"source": "a calculated one from the Alexandria database", "space_group": "Immm", "cell": {"a": 4.65, "b": 7.157, "c": 10.769}, "sites": [["Sr", "2a", 0, 0, 0], ["In", "2d", 0.5, 0, 0.5], ["Sn", "8l", 0, 0.2104, 0.335]]}}, "notes_on_the_results": {"notes": ["The relaxed crystal is itself among the listed phases, one from Alexandria.", "No moments survive from a start with parallel spins."]}, "run_times": {"relaxation_and_ground_state": ["The learned potential PET-MAD, first guess at the structure, which DFT may not use (6 atoms): 13 s on 4 vCPUs (AMD EPYC).", "r²SCAN single point, 4 runs (6 atoms): from 9 s (192 k-points, spin-polarised, light settings) to 15 s (540 k-points) on 4 vCPUs (AMD EPYC), summing to 45 s.", "r²SCAN relaxation, 2 runs (6 atoms): 8 s (256 k-points, 5 steps) and 13 s (540 k-points, 4 steps) on 16 vCPUs (AMD EPYC).", "r²SCAN single point with band energies (6 atoms, 288 k-points, bands at 228 k-points): 12 s on 16 vCPUs (AMD EPYC).", "r²SCAN single point with density of states (6 atoms, 128 k-points, 1,024-point k-mesh for the density of states): 18 s on 4 vCPUs (AMD EPYC).", "r²SCAN+SOC single point with density of states (6 atoms, 128 k-points, 1,024-point k-mesh for the density of states): 22 s on 16 vCPUs (AMD EPYC).", "Together these used 20 vCPU-minutes."]}}